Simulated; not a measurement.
{"material": "amorphous SiO₂/largely crystalline HfO₂ with an oxide layer of 75% Gd and 25% Sr", "family": "dipole layers between amorphous silica and largely crystalline hafnia", "design": {"dopant": "Sr", "codopant": "Gd", "share": 75}, "added_cations_1e14_per_cm2": {"Gd": 5.44, "Sr": 1.81}, "method": "Learned potentials made this structure. NEP89 quenched the two films, and PET-MAD relaxed them, and then, with every mass set to 25 u, melted the middle of the stack at 5000 K, held it at 3200 K for 4.5 ps, cooled it to 1400 K in 9 ps and then to 100 K, and relaxed it. r²SCAN in VASP at 420 eV (PAW, Γ point, dipole correction) then relaxed it for up to 12 steps, towards 0.12 eV/Å. Atoms tagged 0 stayed where the potentials put them, and those tagged 2 moved as one body. A threshold shift is the vacuum step of a blank, which is the same stack with a layer of HfO₂, less this stack's. The learned potential is poor for open 4f shells, so it melted Y in place of Gd, and only the DFT relaxation tells the two apart. There Gd is trivalent, with its 4f electrons held in the core, so their levels are left out of the gap. Our DFT code has no PAW file of Eu, Gd or Yb with 4f in the core, so VASP calculated these cells. The undoped ones are our DFT code's.", "check_against_measurements": "This method missed its check: for six elements, differences between mean shifts were 0.32 V off, where 0.25 was allowed and predicting no change gives 0.44. That supports a large change's direction, and not its size. The other quantities are unchecked. Measured with Gd alone, in other stacks: about −0.35 V from a cap of unknown dose, though +0.11 V without the gate's silicon overlayer (Caraveo-Frescas et al., Applied Physics Letters, 2012). Measured with Sr alone, in other stacks: the most negative of five caps of unknown dose (Kirsch et al., Applied Physics Letters, 2008), whose shifts were 0.25 to 0.6 V in size (Sivasubramani et al., VLSI Symposium 2007).", "limits": "There is no silicon channel, gate metal or fixed charge, and the layer was put at the interface by hand. The potentials have no explicit long-range electrostatics. PET-MAD's energies favour large dipoles more than r²SCAN's do, so it probably exaggerates differences between layers. The slab's free faces can set its gap. The melt's height is fixed by an assumed volume for each oxide, which the added thickness mostly repeats.", "note": "This is one small glass. Its step scatters from glass to glass by 0.6 to 1.2 V, depending on the layer, so only the mean of many is a prediction. A state's shares are of its weight inside VASP's PAW spheres, and another division would give other shares.", "zero_of_the_shifts": "The blank only adds HfO₂ to HfO₂, which should shift nothing, yet its vacuum step lies 0.26 ± 0.05 V from that of the stack with no layer, for an unknown cause. So the zero of these shifts is unsure by about that much, and those from the blank were mostly more negative than the measured ones.", "threshold_shift_of_all_cells_V": {"mean": -0.618, "standard_error": 0.074, "cells": 128, "mean_from_the_stack_with_no_layer": -0.353}, "r2SCAN": {"vacuum_step_hafnia_less_silica_eV": 0.531, "slab_gap_eV": 3.578, "highest_filled_state_shares": {"O": 0.92, "Si": 0.0, "Hf": 0.04, "Gd": 0.04, "Sr": 0.0}, "lowest_empty_state_shares": {"O": 0.6, "Si": 0.37, "Hf": 0.0, "Gd": 0.02, "Sr": 0.02}, "threshold_shift_V": -1.927, "largest_force_left_eV_per_angstrom": 0.119, "dopants": {"Gd": {"effective_coordination_number": 5.04, "oxygen_bond_angstrom": 2.264, "share_of_its_oxygens_on_Si": 0.52, "share_of_its_oxygens_on_Hf": 0.43}, "Sr": {"effective_coordination_number": 5.21, "oxygen_bond_angstrom": 2.518, "share_of_its_oxygens_on_Si": 0.67, "share_of_its_oxygens_on_Hf": 0.33}}, "Si_O_Si_bridges": 40, "oxygens_on_one_Si": 16, "O_O_bonds": 0}, "structure_from_the_learned_potentials": {"cell_angstrom": [10.5, 10.5, 29.0], "elements": "O O Si O Si O O O O O Si Si O O O O O O O Si O O Si O O O O O Si O O O O Si O Si O Si O O Si O O O Si O O O Si O Si Si Si Si Si O O O O O O O O O Si Si Si Si O Si O Si O O O Hf O O O O O O O Hf Hf O O O O O Hf Hf O O O O O O Hf Hf O O Hf O Hf O O Hf Hf O Hf Hf O O Hf O Hf O O Hf O O O O O O Hf O Hf O O Hf O O O Hf O Hf Hf O O Hf Hf O Gd Sr O O Gd O Gd Gd Gd O Gd O O O O O O O Sr", "tags": "1110110010000111110001001100101010111010100110110100000000110000011111112122121211122221112122111121111112211221122212222121222211221112112221121111111111111111111", "positions_angstrom": [[2.159, 0.015, 13.186], [10.262, 4.76, 9.455], [1.32, 0.738, 9.175], [2.556, 7.418, 8.586], [3.737, 0.223, 13.409], [9.387, 1.994, 13.155], [2.048, 0.667, 7.759], [3.734, 3.728, 5.825], [1.361, 9.68, 9.675], [0.396, 8.59, 7.542], [4.088, 7.032, 8.236], [5.14, 9.681, 6.707], [4.251, 5.845, 7.148], [2.041, 0.025, 18.155], [4.633, 10.413, 11.976], [8.284, 4.142, 12.148], [0.255, 7.327, 9.8], [1.847, 3.34, 12.205], [7.866, 5.01, 7.436], [4.957, 4.532, 6.51], [5.914, 10.472, 7.908], [8.254, 10.473, 9.068], [1.022, 4.642, 8.399], [4.654, 8.32, 7.446], [6.64, 2.166, 12.282], [6.268, 9.306, 10.182], [7.579, 8.41, 7.737], [7.849, 2.363, 8.176], [8.221, 2.492, 12.208], [9.134, 9.117, 5.665], [4.476, 9.991, 14.665], [1.551, 3.405, 7.487], [7.032, 4.194, 9.807], [1.189, 8.236, 8.89], [6.947, 9.393, 12.835], [10.179, 6.021, 10.577], [5.01, 7.848, 12.002], [7.139, 3.821, 8.256], [4.13, 3.153, 10.948], [9.204, 5.132, 5.293], [2.536, 3.262, 10.723], [6.347, 9.361, 5.631], [3.873, 10.435, 6.034], [2.205, 4.45, 9.585], [5.784, 9.252, 11.775], [7.524, 7.031, 5.55], [6.124, 5.56, 11.729], [2.094, 1.759, 10.137], [2.306, 0.413, 6.175], [10.406, 7.645, 16.154], [7.704, 5.474, 5.888], [7.001, 9.549, 8.731], [0.225, 5.644, 5.681], [2.143, 3.384, 5.946], [7.676, 8.526, 6.112], [5.615, 3.677, 7.727], [6.231, 4.824, 5.481], [2.024, 1.841, 5.442], [4.833, 6.66, 9.627], [10.364, 1.385, 8.838], [0.423, 7.21, 5.225], [0.58, 5.734, 7.275], [1.295, 9.807, 5.51], [1.266, 4.502, 5.116], [0.193, 8.676, 5.95], [4.779, 6.414, 11.251], [7.549, 5.077, 11.084], [8.817, 1.475, 9.196], [8.54, 6.268, 10.676], [7.776, 9.61, 14.303], [1.075, 0.321, 15.588], [1.152, 0.872, 17.075], [9.183, 6.911, 22.049], [4.856, 2.608, 17.025], [7.433, 9.664, 23.822], [5.686, 8.375, 23.443], [9.14, 9.969, 18.447], [2.188, 4.391, 21.859], [3.918, 0.391, 20.126], [3.937, 1.981, 23.881], [7.868, 3.02, 19.406], [5.205, 0.246, 17.831], [4.158, 6.369, 16.755], [9.189, 3.133, 23.447], [0.435, 0.547, 22.348], [5.691, 4.383, 21.862], [0.439, 1.981, 23.876], [7.341, 5.397, 20.296], [0.222, 0.533, 20.293], [8.937, 6.976, 18.995], [9.184, 8.376, 23.441], [9.396, 8.698, 19.879], [3.93, 9.666, 23.817], [7.434, 7.224, 23.869], [3.879, 3.09, 19.622], [4.254, 8.394, 20.106], [2.792, 7.878, 18.242], [6.243, 8.093, 18.538], [7.435, 5.792, 22.343], [9.252, 1.321, 19.287], [1.844, 4.855, 17.805], [6.761, 5.777, 15.856], [5.73, 9.752, 19.549], [0.521, 5.59, 20.268], [3.725, 1.549, 18.359], [3.932, 7.226, 23.869], [3.935, 4.421, 23.814], [2.115, 4.37, 19.763], [5.277, 4.593, 16.204], [0.431, 9.667, 23.813], [3.933, 5.794, 22.343], [4.6, 6.871, 18.68], [3.719, 5.665, 20.148], [7.439, 1.979, 23.884], [3.936, 0.547, 22.355], [0.437, 4.422, 23.81], [0.424, 3.636, 17.041], [5.689, 9.634, 21.864], [2.186, 6.914, 22.045], [5.689, 3.13, 23.449], [2.188, 1.662, 22.06], [2.12, 2.215, 17.162], [5.685, 6.908, 22.052], [0.731, 8.293, 19.997], [2.182, 9.637, 21.859], [9.187, 4.386, 21.859], [2.188, 3.133, 23.445], [5.688, 1.658, 22.067], [5.502, 1.313, 15.493], [7.434, 0.305, 20.206], [9.186, 1.662, 22.063], [7.437, 0.545, 22.356], [2.167, 7.233, 14.557], [9.395, 4.846, 17.467], [6.096, 3.12, 14.91], [2.184, 8.378, 23.438], [0.878, 3.796, 15.073], [6.076, 3.888, 19.826], [0.434, 5.796, 22.337], [7.44, 4.42, 23.817], [9.179, 9.637, 21.862], [9.228, 4.915, 19.522], [2.429, 9.211, 19.731], [0.436, 7.226, 23.865], [0.682, 8.92, 14.51], [5.58, 1.6, 10.178], [0.389, 5.873, 11.979], [10.205, 1.617, 17.39], [1.858, 6.772, 16.702], [8.572, 1.976, 10.67], [8.334, 7.037, 16.774], [0.899, 1.948, 13.745], [1.952, 5.357, 13.415], [3.569, 5.676, 11.922], [5.023, 3.631, 13.028], [7.38, 8.371, 15.257], [9.318, 9.618, 13.888], [0.215, 3.274, 19.284], [4.063, 1.768, 13.886], [7.184, 0.461, 15.008], [5.635, 4.984, 18.306], [4.066, 4.868, 14.554], [5.075, 7.536, 14.795]]}, "structure_after_r2SCAN": {"cell_angstrom": [10.5, 10.5, 29.0], "elements": "O O Si O Si O O O O O Si Si O O O O O O O Si O O Si O O O O O Si O O O O Si O Si O Si O O Si O O O Si O O O Si O Si Si Si Si Si O O O O O O O O O Si Si Si Si O Si O Si O O O Hf O O O O O O O Hf Hf O O O O O Hf Hf O O O O O O Hf Hf O O Hf O Hf O O Hf Hf O Hf Hf O O Hf O Hf O O Hf O O O O O O Hf O Hf O O Hf O O O Hf O Hf Hf O O Hf Hf O Gd Sr O O Gd O Gd Gd Gd O Gd O O O O O O O Sr", "tags": "1110110010000111110001001100101010111010100110110100000000110000011111112122121211122221112122111121111112211221122212222121222211221112112221121111111111111111111", "positions_angstrom": [[2.07, 0.04, 12.963], [10.251, 4.752, 9.44], [1.263, 0.721, 9.141], [2.556, 7.418, 8.586], [3.635, 0.255, 13.231], [9.286, 2.028, 13.168], [2.048, 0.667, 7.759], [3.734, 3.728, 5.825], [1.36, 9.677, 9.671], [0.396, 8.59, 7.542], [4.088, 7.032, 8.236], [5.14, 9.681, 6.707], [4.251, 5.845, 7.148], [1.892, 0.088, 17.956], [4.514, 10.434, 11.792], [8.158, 4.171, 12.165], [0.231, 7.326, 9.765], [1.782, 3.368, 12.103], [7.866, 5.01, 7.436], [4.957, 4.532, 6.51], [5.914, 10.472, 7.908], [8.139, 10.536, 9.237], [1.022, 4.642, 8.399], [4.654, 8.32, 7.446], [6.649, 2.091, 12.018], [6.161, 9.202, 10.085], [7.579, 8.41, 7.737], [7.849, 2.363, 8.176], [8.205, 2.514, 12.129], [9.134, 9.117, 5.665], [4.368, 10.016, 14.482], [1.551, 3.405, 7.487], [7.004, 4.208, 9.796], [1.189, 8.236, 8.89], [6.809, 9.399, 12.682], [10.129, 6.033, 10.536], [4.813, 7.873, 11.914], [7.139, 3.821, 8.256], [4.078, 3.106, 10.811], [9.204, 5.132, 5.293], [2.492, 3.282, 10.653], [6.347, 9.361, 5.631], [3.873, 10.435, 6.034], [2.209, 4.5, 9.544], [5.64, 9.244, 11.654], [7.524, 7.031, 5.55], [6.089, 5.645, 11.693], [1.95, 1.811, 10.075], [2.306, 0.413, 6.175], [10.26, 7.666, 15.83], [7.704, 5.474, 5.888], [7.001, 9.549, 8.731], [0.225, 5.644, 5.681], [2.143, 3.384, 5.946], [7.676, 8.526, 6.112], [5.615, 3.677, 7.727], [6.231, 4.824, 5.481], [2.024, 1.841, 5.442], [4.855, 6.63, 9.583], [10.3, 1.24, 8.667], [0.423, 7.21, 5.225], [0.58, 5.734, 7.275], [1.295, 9.807, 5.51], [1.266, 4.502, 5.116], [0.193, 8.676, 5.95], [4.711, 6.412, 11.197], [7.495, 5.116, 11.065], [8.825, 1.499, 9.204], [8.494, 6.277, 10.605], [7.654, 9.646, 14.12], [0.952, 0.264, 15.378], [1.007, 0.878, 16.843], [9.043, 6.966, 21.753], [4.718, 2.66, 16.845], [7.293, 9.718, 23.526], [5.546, 8.429, 23.146], [8.967, 9.981, 18.187], [2.047, 4.446, 21.563], [3.8, 0.433, 19.842], [3.797, 2.036, 23.585], [7.732, 3.043, 19.116], [5.047, 0.292, 17.538], [4.021, 6.351, 16.563], [9.049, 3.187, 23.151], [0.294, 0.602, 22.052], [5.551, 4.437, 21.566], [0.299, 2.036, 23.58], [7.217, 5.42, 20.018], [0.059, 0.572, 20.007], [8.819, 7.007, 18.772], [9.044, 8.43, 23.145], [9.281, 8.728, 19.623], [3.79, 9.72, 23.52], [7.294, 7.278, 23.573], [3.709, 3.132, 19.362], [4.137, 8.439, 19.86], [2.745, 8.012, 17.947], [6.112, 8.145, 18.272], [7.295, 5.847, 22.046], [9.084, 1.334, 19.008], [1.721, 4.86, 17.558], [6.62, 5.789, 15.603], [5.591, 9.795, 19.272], [0.389, 5.634, 19.986], [3.563, 1.604, 18.109], [3.792, 7.28, 23.572], [3.795, 4.475, 23.518], [1.998, 4.413, 19.507], [5.165, 4.606, 16.033], [0.29, 9.721, 23.517], [3.793, 5.849, 22.046], [4.482, 6.929, 18.446], [3.552, 5.733, 19.868], [7.299, 2.034, 23.587], [3.795, 0.602, 22.058], [0.296, 4.476, 23.514], [0.284, 3.658, 16.846], [5.549, 9.688, 21.568], [2.046, 6.968, 21.748], [5.549, 3.184, 23.153], [2.048, 1.716, 21.764], [1.982, 2.221, 16.862], [5.544, 6.962, 21.756], [0.618, 8.34, 19.667], [2.042, 9.692, 21.562], [9.047, 4.441, 21.563], [2.048, 3.188, 23.149], [5.548, 1.713, 21.771], [5.387, 1.289, 15.372], [7.275, 0.369, 19.92], [9.046, 1.716, 21.767], [7.296, 0.599, 22.059], [2.17, 7.289, 14.4], [9.289, 4.898, 17.228], [6.013, 3.087, 14.781], [2.044, 8.432, 23.142], [0.784, 3.861, 14.899], [5.972, 3.921, 19.57], [0.294, 5.851, 22.041], [7.299, 4.474, 23.521], [9.039, 9.691, 21.566], [9.108, 4.956, 19.273], [2.318, 9.26, 19.478], [0.295, 7.28, 23.568], [0.581, 8.91, 14.179], [5.478, 1.545, 10.016], [0.295, 5.926, 11.956], [10.064, 1.636, 17.131], [1.694, 6.831, 16.535], [8.85, 2.155, 10.633], [8.206, 7.058, 16.543], [0.835, 1.964, 13.64], [1.897, 5.348, 13.376], [3.512, 5.605, 11.788], [5.014, 3.63, 12.887], [7.244, 8.417, 15.068], [9.174, 9.664, 13.642], [0.086, 3.313, 19.012], [3.967, 1.79, 13.713], [7.067, 0.496, 14.827], [5.518, 5.042, 18.09], [3.976, 4.843, 14.389], [4.93, 7.561, 14.657]]}, "run_times": ["melt and quench of 2 cells with the learned potential PET-MAD, 64 runs (163 atoms): 2,127 to 6,183 s each on 4 vCPUs (AMD EPYC, Intel Xeon).", "r²SCAN relaxation in VASP, 128 runs (163 atoms): 764 to 6,133 s each on 16 vCPUs (AMD EPYC, Intel Xeon).", "HSE06 single point in VASP, 4 runs (163 atoms): 1,410 to 1,821 s each on 16 vCPUs (AMD EPYC, Intel Xeon)."]}